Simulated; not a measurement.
{"formula": "TiC", "space_group": "Fm-3m", "property": "lattice thermal conductivity", "of": {"temperature_K": 300}, "method": {"name": "the phonons' Boltzmann equation with three-phonon, four-phonon and isotope scattering but none by electrons, and wave-like tunnelling between branches, on forces from r²SCAN", "program": "The DFT code, phono3py 4.13 and FourPhonon 1.3, with our own scripts for the force constants", "known_error": "In our test on six metals, against the lattice's part in published calculations that have the electrons' scattering, three came within 15% and three were about 2 to 4 times too high, and four carbides and nitrides that we checked for their high values were 4 to 9 times too high."}, "notes": ["The conductivity is a mean over directions, for the perfect lattice as it is at 0 K, whether or not that survives to this temperature.", "The force constants were fitted to the forces in 72 randomly displaced supercells, without the long-range forces of Born charges, which need a gap.", "In r²SCAN the crystal has no gap, or one of under 0.1 eV. Heat that electrons carry, which is most of a good metal's, is left out, and so is their scattering of phonons. In our test, InAs, InSb and black phosphorus, whose calculated gaps are under 0.1 eV, came within 13% of their measured conductivities. Cu, TiC and θ-TaN came within 15% of the lattice's part in published calculations that have that scattering, but W was 4 times as high. Al was about 2 to 3.5 times as high as published even without it.", "The strongest bonds set the cubic forces' share, which says little of a loosely held atom.", "The carriers' medians are weighted by the heat that each mode carries, and that of the free path needn't be the product of the other two. These medians follow whichever modes still carry the heat, so more scattering can raise them.", "Branches are counted from the lowest at each wavevector.", "The phonons' mesh has 9,261 wavevectors, and a listed mode's share of the heat is that of all its equivalent wavevectors together. The modes nearest Γ also stand for the longer waves that the mesh misses, so their shares, and those of the lowest frequencies, depend on the mesh.", "The grains' walls are taken to scatter every phonon.", "The heat capacity and the diffusivity too are the vibrations' alone.", "The supercells' electrons are smeared by 0.2 eV, which weakens any anomaly that comes from the Fermi surface.", "Wavevectors q are in the reciprocal axes of the conventional cell."], "structure": {"cell": {"a": 4.328}, "sites": [["Ti", "4a", 0, 0, 0], ["C", "4b", 0.5, 0.5, 0.5]], "relaxed_in": "r²SCAN", "starting_structure": "a measured one from the Crystallography Open Database"}, "values": {"conductivity_W_per_m_K": 72, "isotopically_pure_conductivity_W_per_m_K": 80, "conductivity_in_100_nm_grains_W_per_m_K": 40, "lattice_thermal_diffusivity_mm2_per_s": 26, "isochoric_heat_capacity_MJ_per_m3_K": 2.79, "heat_carriers": {"median_free_path_nm": 66, "median_speed_km_per_s": 5.2, "median_lifetime_ps": 12, "percent_of_heat_capacity_that_carries_half_the_heat": 4.1}, "frequency_below_which_heat_is_carried_cm-1": {"50%": 208, "90%": 373}, "percent_of_heat_by_frequency_cm-1": {"0 to 100": 20, "100 to 200": 26, "200 to 300": 34, "300 to 400": 12, "400 to 500": 1, "500 to 600": 4, "over 600": 3}, "percent_of_heat_by_branch": {"1": 20, "2": 38, "3": 35, "4": 1, "5": 2, "6": 3}, "modes_that_carry_the_most_heat": [{"branch": 3, "at": "q = (1/21, 1/21, 1/21)", "equivalent_wavevectors": 8, "frequency_cm-1": 65, "speed_km_per_s": 10, "lifetime_ps": 110, "percent_of_heat": 5.0}, {"branch": 1, "at": "q = (2/21, 0, 0)", "equivalent_wavevectors": 6, "frequency_cm-1": 45, "speed_km_per_s": 6.1, "lifetime_ps": 130, "percent_of_heat": 1.6}, {"branch": 2, "at": "q = (2/21, 0, 0)", "equivalent_wavevectors": 6, "frequency_cm-1": 45, "speed_km_per_s": 6.1, "lifetime_ps": 130, "percent_of_heat": 1.6}, {"branch": 3, "at": "q = (5/21, 1/7, 1/21)", "equivalent_wavevectors": 48, "frequency_cm-1": 208, "speed_km_per_s": 8.6, "lifetime_ps": 13, "percent_of_heat": 1.6}, {"branch": 3, "at": "q = (2/21, 2/21, 0)", "equivalent_wavevectors": 12, "frequency_cm-1": 105, "speed_km_per_s": 9.8, "lifetime_ps": 31, "percent_of_heat": 1.5}, {"branch": 3, "at": "q = (2/21, 0, 0)", "equivalent_wavevectors": 6, "frequency_cm-1": 74, "speed_km_per_s": 9.8, "lifetime_ps": 50, "percent_of_heat": 1.5}, {"branch": 2, "at": "q = (1/21, 1/21, 1/21)", "equivalent_wavevectors": 8, "frequency_cm-1": 39, "speed_km_per_s": 6.1, "lifetime_ps": 82, "percent_of_heat": 1.4}, {"branch": 1, "at": "q = (1/21, 1/21, 1/21)", "equivalent_wavevectors": 8, "frequency_cm-1": 39, "speed_km_per_s": 6.1, "lifetime_ps": 82, "percent_of_heat": 1.4}], "heat_capacity_weighted_anharmonic_linewidth_percent_of_frequency": 0.45, "cubic_forces_at_classical_thermal_displacements_percent_of_harmonic": 9, "four_phonon_percent_of_heat_carrying_phonons_scattering": 2, "tunnelling_percent_of_conductivity": 0}, "measured": ["Measured: thermal conductivity 25.1 W/(m K).", "Measured: thermal conductivity 21 W/(m K) (ceramic, 298 K)."], "ground_state": {"method": "r²SCAN", "program": "dft", "energy_above_hull_meV_per_atom": 0, "magnetic_order": "none"}, "notes_on_the_results": {"notes": ["The conductivity would be 3% higher without four-phonon scattering, and 6% lower in the relaxation-time approximation.", "Our own correction for the longest sound waves, which phono3py's mesh samples poorly, gives 6% of the conductivity.", "A separate calculation of its harmonic spectrum, by frozen waves, found no imaginary mode at its own wavevectors."]}, "run_times": {"this_property": ["Drawing of randomly displaced supercells: 1 s on 4 vCPUs (Intel Xeon).", "r²SCAN single point, 67 runs: from 14 s (18 atoms, 96 k-points) to 73 s (30 atoms, 140 k-points) on 4 vCPUs, summing to 41 min.", "r²SCAN single point, 9 runs: from 2 s (24 atoms, 75 k-points) to 4 s (30 atoms, 140 k-points) on one H100 GPU, summing to 29 s.", "phono3py and FourPhonon, phonon Boltzmann transport with three-phonon scattering and randomly sampled four-phonon processes, after a fit of force constants to given forces (2 atoms, 9,261 three-phonon q-points): 2.4 min on 16 vCPUs (AMD EPYC).", "Together these used 3.4 vCPU-hours and 29 s of an H100."]}}